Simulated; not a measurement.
{"material": "amorphous Al₀.₉P₀.₁O₁.₆ on Ge", "family": "amorphous insulators on silicon, germanium and other cubic channels", "design": {"channel": "Ge", "host": "Al", "guest": "P", "share": 0.1, "nitrogen": 0}, "what": "one periodic stack of amorphous Al₀.₉P₀.₁O₁.₆ and Ge(001), with two interfaces", "formula": "Al52Ge88O109P6", "method": "A stack is periodic, with two abrupt interfaces on Ge(001), and has no native oxide, interlayer, hydrogen or fixed charge. The insulator has just enough extra anions to take the electrons of the faces' cut bonds. The insulator was melted and quenched between the faces by the learned potential PET-MAD, with every mass set to 25 u, under restraints that keep the channel whole, its back bonds free of anions, the anions apart and the film unpolarised. Then r²SCAN relaxed it for up to about eight steps at one k-point, with the channel's inner planes held, and lined up the two sides by the potentials at their atoms. The insulator's edges are medians over 6 cells of the glass alone, which PET-MAD quenched and r²SCAN relaxed. They are from PBE0 with 1/ε∞ of exact exchange, in one snapshot of PET-MAD's zero-point and 300 K vibrations. The channel's edges are HSE06's at r²SCAN's lattice, with the valence edge raised as spin–orbit coupling raises r²SCAN's. The code is our DFT code, but for the channel's lattice and spin–orbit shift and the glass's ε∞, which are VASP's.", "check_against_measurements": {"summary": "This method failed its check, against internal photoemission from one group on 12 channels and photoemission from seven groups on silicon. Between channels, a change in the insulator's conduction edge over the channel's valence edge was 0.68 eV off (root mean square), where 0.5 was allowed and predicting no change gives 0.70. A change of insulator was 0.69 eV off for electrons, against 0.64, and 0.87 for holes, against 0.92. Without silica, both were about twice as far off as predicting no change. Against internal photoemission, the conduction edges of insulators other than silica lay 0.5 eV too low on silicon, on average, and 0.5 eV too high on germanium. Barriers for holes were 0.7 eV too high on average, and Al₂O₃'s and HfO₂'s on silicon 0.9 to 2.3 eV too high. Nine of the alloy channels weren't compared, SiGe among them. The channel's gap, which the barrier for electrons subtracts, is unchecked, as are the density, the permittivity and the bonds.", "properties": {}}, "caveats": ["The potential feels no long-range field, and it sets where the ions near the interface end up, and so the interface's dipole. Melting eight pairs again in r²SCAN moved their mean barriers by up to 0.7 eV, and the standard errors leave that out.", "A stack has a gap if r²SCAN gives it over 0.3 eV at its one k-point. The others are averaged in, and the mean is unsound if they are the majority.", "By our own rule, a cell is partly crystallised if its cations' strongest Bragg peak is over half a perfect crystal's. Glassy ones have 0.15 to 0.4 of it, and some lie between.", "The hybrid's gaps of these glasses can miss those of real films by about 2 eV either way. Silica's is 9.9 eV against a measured 8.9 (Afanas'ev and Stesmans, 2000)."], "against_photoemission": "This very pair wasn't compared. In the check's Al₂O₃ on Ge, the insulator's conduction edge over the channel's valence edge is 0.58 eV above one group's measured value, and the barrier for holes is 0.48 eV above what follows from that group's gap of the insulator. This design may miss by another amount.", "this_stack": {"electron_barrier_ev": 3.768, "hole_barrier_ev": 3.196, "r2scan_gap_at_one_k_point_ev": 0.04}, "mean_of_all_stacks": {"electron_barrier_ev": 2.834, "hole_barrier_ev": 4.129, "percent_with_a_gap": 90.0}, "partly_crystallised": false, "strongest_bragg_peak_of_the_cations": 0.168, "mean_atom_of_the_channel_faces": {"bonds_to_insulator_anions": 2.125, "bonds_to_insulator_cations": 0.125, "bonds_along_the_face": 0.0, "share_with_under_four_bonds": 0.0}, "largest_force_left_ev_angstrom": 0.15, "quench_ps": 13.8, "structure_from_learned_potential": {"lattice_angstrom": [[11.361, 0.0, 0.0], [0.0, 11.361, 0.0], [0.0, 0.0, 32.596]], "sites_fractional": [["Ge", 0.0167, 0.0134, 0.4262], ["Ge", 0.226, 0.2198, 0.4464], ["Ge", 0.0179, 0.5066, 0.4208], ["Ge", 0.2249, 0.708, 0.4322], ["Ge", 0.5084, 0.9985, 0.4401], ["Ge", 0.7979, 0.312, 0.4387], ["Ge", 0.5198, 0.4925, 0.434], ["Ge", 0.7901, 0.8197, 0.4338], ["Ge", 0.1456, 0.3623, 0.3905], ["Ge", 0.3788, 0.1298, 0.3989], ["Ge", 0.1367, 0.8715, 0.3899], ["Ge", 0.3882, 0.6206, 0.3926], ["Ge", 0.641, 0.3795, 0.3892], ["Ge", 0.8809, 0.1456, 0.3933], ["Ge", 0.6312, 0.893, 0.39], ["Ge", 0.8766, 0.6471, 0.3921], ["Ge", 0.0066, 0.257, 0.3474], ["Ge", 0.2619, 0.0055, 0.3503], ["Ge", 0.0049, 0.756, 0.3469], ["Ge", 0.259, 0.5013, 0.3486], ["Ge", 0.5032, 0.2496, 0.3511], ["Ge", 0.7568, 0.0146, 0.3484], ["Ge", 0.5061, 0.7554, 0.3499], ["Ge", 0.759, 0.5117, 0.3481], ["Ge", 0.125, 0.125, 0.305], ["Ge", 0.375, 0.375, 0.305], ["Ge", 0.125, 0.625, 0.305], ["Ge", 0.375, 0.875, 0.305], ["Ge", 0.625, 0.125, 0.305], ["Ge", 0.875, 0.375, 0.305], ["Ge", 0.625, 0.625, 0.305], ["Ge", 0.875, 0.875, 0.305], ["Ge", 0.0, 0.0, 0.2614], ["Ge", 0.25, 0.25, 0.2614], ["Ge", 0.0, 0.5, 0.2614], ["Ge", 0.25, 0.75, 0.2614], ["Ge", 0.5, 0.0, 0.2614], ["Ge", 0.75, 0.25, 0.2614], ["Ge", 0.5, 0.5, 0.2614], ["Ge", 0.75, 0.75, 0.2614], ["Ge", 0.125, 0.375, 0.2178], ["Ge", 0.375, 0.125, 0.2178], ["Ge", 0.125, 0.875, 0.2178], ["Ge", 0.375, 0.625, 0.2178], ["Ge", 0.625, 0.375, 0.2178], ["Ge", 0.875, 0.125, 0.2178], ["Ge", 0.625, 0.875, 0.2178], ["Ge", 0.875, 0.625, 0.2178], ["Ge", 0.0, 0.25, 0.1743], ["Ge", 0.25, 0.0, 0.1743], ["Ge", 0.0, 0.75, 0.1743], ["Ge", 0.25, 0.5, 0.1743], ["Ge", 0.5, 0.25, 0.1743], ["Ge", 0.75, 0.0, 0.1743], ["Ge", 0.5, 0.75, 0.1743], ["Ge", 0.75, 0.5, 0.1743], ["Ge", 0.125, 0.125, 0.1307], ["Ge", 0.375, 0.375, 0.1307], ["Ge", 0.125, 0.625, 0.1307], ["Ge", 0.375, 0.875, 0.1307], ["Ge", 0.625, 0.125, 0.1307], ["Ge", 0.875, 0.375, 0.1307], ["Ge", 0.625, 0.625, 0.1307], ["Ge", 0.875, 0.875, 0.1307], ["Ge", 0.9957, 0.0014, 0.0852], ["Ge", 0.2511, 0.2523, 0.0856], ["Ge", 0.9953, 0.5019, 0.0878], ["Ge", 0.253, 0.75, 0.0871], ["Ge", 0.4969, 0.0031, 0.0869], ["Ge", 0.7512, 0.249, 0.0851], ["Ge", 0.5019, 0.5015, 0.0835], ["Ge", 0.7459, 0.7538, 0.0852], ["Ge", 0.1216, 0.3809, 0.0451], ["Ge", 0.3821, 0.1337, 0.0412], ["Ge", 0.1243, 0.8702, 0.0449], ["Ge", 0.3758, 0.6336, 0.0405], ["Ge", 0.6295, 0.3738, 0.0398], ["Ge", 0.8703, 0.1229, 0.0383], ["Ge", 0.6049, 0.869, 0.043], ["Ge", 0.8711, 0.6218, 0.043], ["Ge", 0.0001, 0.2634, 0.998], ["Ge", 0.2256, 0.0237, 0.0058], ["Ge", 0.021, 0.7217, 0.0017], ["Ge", 0.2365, 0.5128, 0.0015], ["Ge", 0.5266, 0.2354, 0.9933], ["Ge", 0.7166, 0.0061, 0.9996], ["Ge", 0.47, 0.7677, 0.9871], ["Ge", 0.7705, 0.4835, 0.9949], ["O", 0.1253, 0.6497, 0.6806], ["O", 0.602, 0.7133, 0.9649], ["P", 0.0616, 0.9361, 0.6652], ["Al", 0.3758, 0.3811, 0.5109], ["O", 0.1231, 0.5866, 0.4532], ["Al", 0.8227, 0.5402, 0.599], ["O", 0.739, 0.894, 0.7342], ["O", 0.8032, 0.0572, 0.528], ["O", 0.9478, 0.7795, 0.9607], ["Al", 0.8531, 0.6805, 0.7844], ["Al", 0.6627, 0.701, 0.6456], ["O", 0.7324, 0.4008, 0.7097], ["O", 0.3731, 0.6662, 0.8406], ["Al", 0.5814, 0.7936, 0.5566], ["O", 0.2547, 0.727, 0.4841], ["Al", 0.2568, 0.474, 0.8501], ["O", 0.4683, 0.2343, 0.783], ["O", 0.4141, 0.0961, 0.5448], ["O", 0.2333, 0.0882, 0.5863], ["O", 0.5338, 0.447, 0.5262], ["O", 0.9244, 0.4158, 0.4531], ["O", 0.8679, 0.3509, 0.8812], ["O", 0.9362, 0.7292, 0.741], ["O", 0.6407, 0.0667, 0.807], ["P", 0.7711, 0.2708, 0.712], ["O", 0.9057, 0.6429, 0.8349], ["O", 0.5971, 0.8015, 0.6102], ["O", 0.8088, 0.1404, 0.8872], ["O", 0.7164, 0.793, 0.4795], ["Al", 0.6402, 0.2256, 0.7914], ["Al", 0.6274, 0.6092, 0.9238], ["O", 0.6214, 0.6332, 0.8255], ["O", 0.8978, 0.3986, 0.9777], ["O", 0.5076, 0.7552, 0.8935], ["O", 0.5032, 0.5598, 0.7541], ["Al", 0.299, 0.0803, 0.864], ["Al", 0.4735, 0.5848, 0.547], ["O", 0.6374, 0.5662, 0.458], ["O", 0.9798, 0.009, 0.9276], ["O", 0.2971, 0.8486, 0.793], ["Al", 0.3731, 0.9114, 0.7528], ["O", 0.3649, 0.7794, 0.7161], ["O", 0.1154, 0.392, 0.8451], ["Al", 0.8619, 0.8342, 0.7103], ["O", 0.7988, 0.7805, 0.6625], ["O", 0.2592, 0.5588, 0.8996], ["Al", 0.1691, 0.5841, 0.5112], ["O", 0.4272, 0.5583, 0.5958], ["O", 0.2384, 0.9806, 0.954], ["Al", 0.3354, 0.441, 0.6041], ["O", 0.9766, 0.5087, 0.6986], ["O", 0.725, 0.5073, 0.945], ["O", 0.8707, 0.6903, 0.5843], ["O", 0.7496, 0.2042, 0.6711], ["O", 0.3811, 0.3267, 0.567], ["Al", 0.0486, 0.6106, 0.7334], ["O", 0.4884, 0.5355, 0.9154], ["O", 0.9632, 0.4904, 0.6151], ["Al", 0.6364, 0.539, 0.7846], ["Al", 0.8084, 0.9952, 0.905], ["O", 0.7726, 0.8062, 0.8062], ["Al", 0.6584, 0.916, 0.7849], ["Al", 0.4073, 0.1811, 0.7344], ["O", 0.0782, 0.0563, 0.6461], ["O", 0.8986, 0.2908, 0.7274], ["O", 0.162, 0.5997, 0.8296], ["Al", 0.0745, 0.5225, 0.6543], ["O", 0.0134, 0.5254, 0.9032], ["O", 0.8817, 0.8716, 0.8808], ["O", 0.0257, 0.8456, 0.6317], ["O", 0.0418, 0.4552, 0.5288], ["Al", 0.2493, 0.7094, 0.8053], ["O", 0.7905, 0.4433, 0.5556], ["Al", 0.7078, 0.6474, 0.4957], ["Al", 0.5539, 0.017, 0.8499], ["O", 0.914, 0.8636, 0.5283], ["P", 0.3027, 0.4244, 0.6894], ["P", 0.3284, 0.013, 0.5678], ["O", 0.7664, 0.2586, 0.8234], ["O", 0.6348, 0.6533, 0.5424], ["O", 0.7029, 0.198, 0.7436], ["Al", 0.458, 0.6522, 0.7133], ["P", 0.8528, 0.2342, 0.8574], ["O", 0.1187, 0.1327, 0.9897], ["Al", 0.086, 0.1218, 0.5966], ["O", 0.4168, 0.8945, 0.4628], ["O", 0.6068, 0.9767, 0.6629], ["O", 0.3462, 0.3535, 0.878], ["Al", 0.3458, 0.8932, 0.9291], ["O", 0.4455, 0.7438, 0.5352], ["Al", 0.6481, 0.0727, 0.5244], ["Al", 0.0236, 0.5284, 0.8309], ["O", 0.2491, 0.1823, 0.8236], ["O", 0.348, 0.4172, 0.8081], ["O", 0.1114, 0.1096, 0.4553], ["Al", 0.893, 0.4528, 0.5101], ["Al", 0.9989, 0.8554, 0.9171], ["O", 0.8605, 0.6095, 0.5029], ["Al", 0.6652, 0.3669, 0.5324], ["Al", 0.2165, 0.7498, 0.7061], ["Al", 0.6083, 0.8801, 0.7044], ["O", 0.3653, 0.3499, 0.727], ["O", 0.9589, 0.9441, 0.6958], ["O", 0.4478, 0.1352, 0.8565], ["O", 0.3331, 0.0529, 0.7407], ["Al", 0.621, 0.8433, 0.9235], ["O", 0.1177, 0.7711, 0.9027], ["O", 0.1776, 0.6807, 0.7544], ["O", 0.3096, 0.5212, 0.5215], ["O", 0.3031, 0.4213, 0.9667], ["O", 0.5999, 0.9499, 0.5543], ["O", 0.1265, 0.613, 0.9753], ["O", 0.7696, 0.3375, 0.4918], ["O", 0.6121, 0.2227, 0.5424], ["Al", 0.5151, 0.7351, 0.8392], ["O", 0.7178, 0.7188, 0.8997], ["O", 0.7486, 0.9322, 0.953], ["O", 0.3436, 0.7404, 0.9466], ["O", 0.1728, 0.1432, 0.8912], ["O", 0.6024, 0.3895, 0.7901], ["O", 0.3574, 0.3644, 0.6508], ["O", 0.6508, 0.9654, 0.8888], ["O", 0.5813, 0.7269, 0.691], ["O", 0.088, 0.6839, 0.5377], ["Al", 0.9466, 0.4002, 0.9237], ["O", 0.1706, 0.8891, 0.6872], ["Al", 0.8075, 0.7516, 0.8576], ["O", 0.5056, 0.1866, 0.6961], ["Al", 0.3823, 0.2685, 0.8307], ["O", 0.1797, 0.4759, 0.6107], ["Al", 0.8728, 0.4523, 0.7348], ["O", 0.6379, 0.1313, 0.9814], ["O", 0.9099, 0.9134, 0.4477], ["Al", 0.0891, 0.1143, 0.935], ["O", 0.4909, 0.2886, 0.9457], ["O", 0.5467, 0.8772, 0.8236], ["P", 0.8867, 0.9767, 0.5522], ["O", 0.0006, 0.0403, 0.5612], ["O", 0.5543, 0.1296, 0.6127], ["O", 0.3428, 0.9439, 0.88], ["O", 0.9876, 0.5152, 0.7753], ["O", 0.974, 0.1954, 0.8405], ["O", 0.3619, 0.5511, 0.6905], ["O", 0.2769, 0.9281, 0.5362], ["Al", 0.1211, 0.2374, 0.8483], ["Al", 0.8811, 0.8121, 0.618], ["O", 0.2628, 0.2773, 0.4932], ["O", 0.6048, 0.0709, 0.473], ["O", 0.3982, 0.947, 0.6011], ["O", 0.0225, 0.2641, 0.9416], ["Al", 0.3516, 0.8288, 0.5054], ["Al", 0.5537, 0.9622, 0.6105], ["Al", 0.4542, 0.4086, 0.769], ["Al", 0.386, 0.6526, 0.8996], ["Al", 0.0621, 0.4101, 0.5816], ["Al", 0.4034, 0.4018, 0.9256], ["O", 0.0534, 0.2645, 0.5902], ["O", 0.8265, 0.9386, 0.5928], ["O", 0.4866, 0.9063, 0.9563], ["O", 0.5302, 0.9092, 0.7486], ["Al", 0.943, 0.7132, 0.5361], ["O", 0.7729, 0.565, 0.7614], ["Al", 0.6084, 0.1372, 0.6641], ["O", 0.7051, 0.5666, 0.6295], ["Al", 0.1258, 0.6243, 0.917], ["Al", 0.481, 0.2093, 0.5738], ["O", 0.4289, 0.3912, 0.4579]]}, "structure_after_r2scan": {"lattice_angstrom": [[11.361, 0.0, 0.0], [0.0, 11.361, 0.0], [0.0, 0.0, 32.596]], "sites_fractional": [["Ge", 0.0117, 0.0081, 0.4272], ["Ge", 0.2205, 0.2129, 0.4474], ["Ge", 0.0112, 0.5013, 0.4222], ["Ge", 0.2189, 0.7012, 0.4343], ["Ge", 0.503, 0.9892, 0.442], ["Ge", 0.791, 0.3074, 0.439], ["Ge", 0.5127, 0.4876, 0.4352], ["Ge", 0.7862, 0.8155, 0.4358], ["Ge", 0.1408, 0.3589, 0.3915], ["Ge", 0.3758, 0.123, 0.3998], ["Ge", 0.1326, 0.8661, 0.3911], ["Ge", 0.3829, 0.6173, 0.3939], ["Ge", 0.6355, 0.3771, 0.3897], ["Ge", 0.8774, 0.1416, 0.3937], ["Ge", 0.6276, 0.8877, 0.3908], ["Ge", 0.8732, 0.6435, 0.3931], ["Ge", 0.0035, 0.2539, 0.3477], ["Ge", 0.2583, 0.0012, 0.351], ["Ge", 0.0015, 0.7525, 0.3474], ["Ge", 0.2556, 0.4979, 0.3492], ["Ge", 0.5, 0.2454, 0.3515], ["Ge", 0.753, 0.011, 0.3492], ["Ge", 0.5022, 0.752, 0.3503], ["Ge", 0.7558, 0.5085, 0.3487], ["Ge", 0.125, 0.125, 0.305], ["Ge", 0.375, 0.375, 0.305], ["Ge", 0.125, 0.625, 0.305], ["Ge", 0.375, 0.875, 0.305], ["Ge", 0.625, 0.125, 0.305], ["Ge", 0.875, 0.375, 0.305], ["Ge", 0.625, 0.625, 0.305], ["Ge", 0.875, 0.875, 0.305], ["Ge", 0.0, 0.0, 0.2614], ["Ge", 0.25, 0.25, 0.2614], ["Ge", 0.0, 0.5, 0.2614], ["Ge", 0.25, 0.75, 0.2614], ["Ge", 0.5, 0.0, 0.2614], ["Ge", 0.75, 0.25, 0.2614], ["Ge", 0.5, 0.5, 0.2614], ["Ge", 0.75, 0.75, 0.2614], ["Ge", 0.125, 0.375, 0.2178], ["Ge", 0.375, 0.125, 0.2178], ["Ge", 0.125, 0.875, 0.2178], ["Ge", 0.375, 0.625, 0.2178], ["Ge", 0.625, 0.375, 0.2178], ["Ge", 0.875, 0.125, 0.2178], ["Ge", 0.625, 0.875, 0.2178], ["Ge", 0.875, 0.625, 0.2178], ["Ge", 0.0, 0.25, 0.1743], ["Ge", 0.25, 0.0, 0.1743], ["Ge", 0.0, 0.75, 0.1743], ["Ge", 0.25, 0.5, 0.1743], ["Ge", 0.5, 0.25, 0.1743], ["Ge", 0.75, 0.0, 0.1743], ["Ge", 0.5, 0.75, 0.1743], ["Ge", 0.75, 0.5, 0.1743], ["Ge", 0.125, 0.125, 0.1307], ["Ge", 0.375, 0.375, 0.1307], ["Ge", 0.125, 0.625, 0.1307], ["Ge", 0.375, 0.875, 0.1307], ["Ge", 0.625, 0.125, 0.1307], ["Ge", 0.875, 0.375, 0.1307], ["Ge", 0.625, 0.625, 0.1307], ["Ge", 0.875, 0.875, 0.1307], ["Ge", 0.9953, 0.0003, 0.0861], ["Ge", 0.2508, 0.2516, 0.0865], ["Ge", 0.9946, 0.501, 0.0887], ["Ge", 0.2522, 0.7495, 0.0883], ["Ge", 0.4965, 0.0032, 0.0875], ["Ge", 0.7504, 0.2473, 0.086], ["Ge", 0.5009, 0.5017, 0.085], ["Ge", 0.7443, 0.754, 0.0861], ["Ge", 0.1173, 0.3759, 0.0462], ["Ge", 0.3792, 0.1313, 0.0414], ["Ge", 0.1218, 0.8665, 0.046], ["Ge", 0.3711, 0.6294, 0.0418], ["Ge", 0.6251, 0.3713, 0.0418], ["Ge", 0.8666, 0.1178, 0.0393], ["Ge", 0.6011, 0.8657, 0.0438], ["Ge", 0.8684, 0.6205, 0.0443], ["Ge", 0.9954, 0.2563, 0.001], ["Ge", 0.2228, 0.0192, 0.0078], ["Ge", 0.0175, 0.7186, 0.0037], ["Ge", 0.2309, 0.5086, 0.0039], ["Ge", 0.5237, 0.2334, 0.9951], ["Ge", 0.7114, 0.0031, 0.0016], ["Ge", 0.4628, 0.7634, 0.9894], ["Ge", 0.7676, 0.4787, 0.9985], ["O", 0.1193, 0.6395, 0.6815], ["O", 0.5932, 0.7088, 0.9662], ["P", 0.0514, 0.9276, 0.6671], ["Al", 0.368, 0.3739, 0.5121], ["O", 0.1163, 0.5794, 0.4549], ["Al", 0.8106, 0.5332, 0.5995], ["O", 0.7298, 0.885, 0.7362], ["O", 0.7957, 0.049, 0.5298], ["O", 0.9384, 0.774, 0.9636], ["Al", 0.8435, 0.673, 0.7858], ["Al", 0.654, 0.6915, 0.6476], ["O", 0.7216, 0.3945, 0.7106], ["O", 0.3633, 0.6581, 0.8428], ["Al", 0.5739, 0.7849, 0.5588], ["O", 0.2481, 0.7183, 0.4862], ["Al", 0.2476, 0.4682, 0.8524], ["O", 0.4583, 0.2285, 0.7851], ["O", 0.4057, 0.0862, 0.5467], ["O", 0.2258, 0.0779, 0.5888], ["O", 0.5247, 0.4385, 0.5277], ["O", 0.9161, 0.4103, 0.4541], ["O", 0.8571, 0.3429, 0.8857], ["O", 0.9263, 0.7195, 0.7421], ["O", 0.6321, 0.0595, 0.8088], ["P", 0.7595, 0.2644, 0.7141], ["O", 0.8976, 0.6329, 0.8362], ["O", 0.5889, 0.7925, 0.6123], ["O", 0.7998, 0.1326, 0.8909], ["O", 0.7097, 0.7867, 0.4807], ["Al", 0.6323, 0.2191, 0.7946], ["Al", 0.6218, 0.6011, 0.9266], ["O", 0.6103, 0.6268, 0.828], ["O", 0.8924, 0.3912, 0.9818], ["O", 0.4938, 0.7541, 0.8953], ["O", 0.4932, 0.5518, 0.7567], ["Al", 0.2877, 0.0735, 0.8663], ["Al", 0.4666, 0.5759, 0.5491], ["O", 0.6288, 0.5593, 0.4604], ["O", 0.9733, 0.0008, 0.9307], ["O", 0.2891, 0.8384, 0.7947], ["Al", 0.3644, 0.9019, 0.7548], ["O", 0.3558, 0.7695, 0.7176], ["O", 0.1044, 0.3866, 0.8469], ["Al", 0.8525, 0.826, 0.712], ["O", 0.7895, 0.7717, 0.6642], ["O", 0.2506, 0.5525, 0.9019], ["Al", 0.1599, 0.5755, 0.513], ["O", 0.4181, 0.5485, 0.5977], ["O", 0.2305, 0.9772, 0.9557], ["Al", 0.3245, 0.4322, 0.6046], ["O", 0.966, 0.5014, 0.6986], ["O", 0.7189, 0.5015, 0.9488], ["O", 0.8604, 0.6832, 0.5858], ["O", 0.7384, 0.1958, 0.6736], ["O", 0.3724, 0.3174, 0.5685], ["Al", 0.0399, 0.6014, 0.7339], ["O", 0.481, 0.5316, 0.9179], ["O", 0.9516, 0.4832, 0.6151], ["Al", 0.6264, 0.5323, 0.7874], ["Al", 0.7976, 0.9866, 0.907], ["O", 0.7644, 0.798, 0.8082], ["Al", 0.6495, 0.9074, 0.7869], ["Al", 0.4005, 0.1698, 0.7371], ["O", 0.0686, 0.0474, 0.6478], ["O", 0.8868, 0.2842, 0.7297], ["O", 0.1532, 0.5925, 0.831], ["Al", 0.0596, 0.5196, 0.6536], ["O", 0.006, 0.5171, 0.9091], ["O", 0.8722, 0.8628, 0.8833], ["O", 0.0157, 0.8361, 0.6339], ["O", 0.0324, 0.4449, 0.53], ["Al", 0.2411, 0.6999, 0.8065], ["O", 0.7804, 0.4349, 0.5564], ["Al", 0.7006, 0.6413, 0.4973], ["Al", 0.545, 0.01, 0.8515], ["O", 0.9061, 0.8555, 0.5303], ["P", 0.3048, 0.416, 0.6909], ["P", 0.3201, 0.003, 0.5697], ["O", 0.755, 0.252, 0.8277], ["O", 0.6287, 0.6455, 0.5444], ["O", 0.6912, 0.1942, 0.7462], ["Al", 0.4508, 0.6446, 0.7157], ["P", 0.8425, 0.2275, 0.8613], ["O", 0.1136, 0.1268, 0.993], ["Al", 0.0785, 0.1125, 0.5984], ["O", 0.4105, 0.8855, 0.4646], ["O", 0.5973, 0.9688, 0.665], ["O", 0.3375, 0.3476, 0.8802], ["Al", 0.3364, 0.8861, 0.9308], ["O", 0.4383, 0.7341, 0.5372], ["Al", 0.6411, 0.0633, 0.5264], ["Al", 0.0165, 0.5201, 0.8295], ["O", 0.2383, 0.176, 0.8261], ["O", 0.3367, 0.4095, 0.81], ["O", 0.1065, 0.1038, 0.4563], ["Al", 0.8837, 0.445, 0.5113], ["Al", 0.9899, 0.8486, 0.9196], ["O", 0.8528, 0.6023, 0.5046], ["Al", 0.6563, 0.3577, 0.5331], ["Al", 0.2072, 0.7419, 0.7075], ["Al", 0.5997, 0.8714, 0.7063], ["O", 0.3588, 0.3432, 0.7286], ["O", 0.9494, 0.9362, 0.6979], ["O", 0.4374, 0.1269, 0.8585], ["O", 0.3245, 0.0436, 0.7436], ["Al", 0.6096, 0.8365, 0.9253], ["O", 0.1085, 0.7631, 0.906], ["O", 0.1682, 0.6714, 0.7555], ["O", 0.2984, 0.5108, 0.5237], ["O", 0.2986, 0.4178, 0.9691], ["O", 0.5926, 0.9405, 0.5562], ["O", 0.1224, 0.6104, 0.9784], ["O", 0.76, 0.3303, 0.4921], ["O", 0.6038, 0.2137, 0.5439], ["Al", 0.504, 0.7291, 0.8414], ["O", 0.7067, 0.7112, 0.901], ["O", 0.7388, 0.9268, 0.9551], ["O", 0.3354, 0.7341, 0.9498], ["O", 0.1637, 0.1388, 0.8938], ["O", 0.5932, 0.3832, 0.7937], ["O", 0.3475, 0.3533, 0.6516], ["O", 0.6406, 0.9583, 0.8907], ["O", 0.573, 0.7183, 0.6931], ["O", 0.079, 0.674, 0.5397], ["Al", 0.939, 0.3917, 0.9275], ["O", 0.1604, 0.8808, 0.6894], ["Al", 0.7991, 0.7429, 0.8595], ["O", 0.4937, 0.1787, 0.6975], ["Al", 0.3715, 0.2615, 0.833], ["O", 0.1686, 0.4662, 0.613], ["Al", 0.8624, 0.4454, 0.7354], ["O", 0.6349, 0.1295, 0.9839], ["O", 0.9042, 0.9104, 0.4495], ["Al", 0.0841, 0.1044, 0.938], ["O", 0.4874, 0.2872, 0.9477], ["O", 0.5373, 0.8704, 0.8254], ["P", 0.8794, 0.969, 0.5539], ["O", 0.9933, 0.033, 0.5626], ["O", 0.5441, 0.1209, 0.6145], ["O", 0.3271, 0.936, 0.8818], ["O", 0.9796, 0.506, 0.7752], ["O", 0.9632, 0.1897, 0.8439], ["O", 0.3624, 0.5407, 0.6905], ["O", 0.2686, 0.9183, 0.5381], ["Al", 0.1105, 0.2316, 0.8509], ["Al", 0.8713, 0.8044, 0.6196], ["O", 0.2587, 0.2669, 0.4946], ["O", 0.5979, 0.0625, 0.475], ["O", 0.3901, 0.9357, 0.6027], ["O", 0.0146, 0.2552, 0.9449], ["Al", 0.3451, 0.82, 0.5074], ["Al", 0.5448, 0.9534, 0.6126], ["Al", 0.4459, 0.4003, 0.7721], ["Al", 0.3764, 0.6472, 0.9022], ["Al", 0.052, 0.4003, 0.5828], ["Al", 0.3963, 0.3976, 0.9274], ["O", 0.0464, 0.2557, 0.5926], ["O", 0.8193, 0.9319, 0.5948], ["O", 0.4764, 0.9019, 0.9588], ["O", 0.521, 0.8989, 0.7504], ["Al", 0.9349, 0.7052, 0.5381], ["O", 0.763, 0.5563, 0.7638], ["Al", 0.5977, 0.1292, 0.666], ["O", 0.6961, 0.5572, 0.6315], ["Al", 0.1172, 0.6166, 0.9199], ["Al", 0.4724, 0.2002, 0.5751], ["O", 0.4205, 0.3872, 0.4591]]}, "definitions": "The barrier for holes is the channel's valence edge less the insulator's, and that for electrons is the insulator's conduction edge less the channel's. By our own rule, the glass's valence edge passes over one filled level for every 20 anions, which in oxides usually puts it 0.2 to 0.7 eV under the highest, and with nitrogen can put it further. Its conduction edge passes over up to as many empty levels that are spread over fewer than ten atoms.", "run_times": ["r²SCAN and HSE06 on the channel's crystal in our DFT code (8 atoms): 44 s on 16 vCPUs (Intel Xeon).", "melt, quench and vibrations of the glass with PET-MAD, 6 runs (125 atoms): 2,635 to 2,903 s each on 4 vCPUs (AMD EPYC).", "r²SCAN relaxation of the glass in our DFT code, 6 runs (125 atoms): 137 to 441 s each on 16 vCPUs (AMD EPYC, Intel Xeon).", "levels of the glass in our DFT code, once with HSE06 and twice with dielectric-dependent PBE0, 6 runs (125 atoms): 183 to 365 s each on 16 vCPUs (AMD EPYC, Intel Xeon).", "melt and quench of the insulator on the channel with PET-MAD, 10 runs (255 atoms): 787 to 2,068 s each on 16 vCPUs (AMD EPYC, Intel Xeon).", "r²SCAN relaxation of the stack in our DFT code, 10 runs (255 atoms): 232 to 495 s each on 16 vCPUs (AMD EPYC, Intel Xeon)."]}